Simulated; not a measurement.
{"formula": "La2InO2", "space_group": "I4/mmm", "property": "electric field gradients and quadrupole couplings", "method": {"name": "r²SCAN", "program": "dft", "known_error": "In our tests on 74 crystals, none a known magnet or with a U, 83 quadrupole couplings lay typically 10% from the measured ones, but small ones can be far off, and in four salts with nearly degenerate d orbitals Fe's Mössbauer splittings were mostly 1.6 to 3 times too large."}, "notes": ["The gradients are for atoms at rest. Vzz is the tensor's principal value of largest size. A coupling is the size of eQVzz/h, for the isotope's tabulated quadrupole moment Q (Stone, IAEA, INDC(NDS)-0833, 2021).", "Spin–orbit coupling is left out, which can move the gradients at and beside In. In our tests it moved some heavy elements' by next to nothing, and Bi's in Bi₂Se₃ by over half.", "The gradients are those of the magnetic state, whose order, uneven filling of the orbitals or slight distortion can give a site a gradient or an asymmetry that the structure's symmetry forbids. Where it makes a site's atoms differ, the largest is given. An NQR line leaves out the hyperfine field of that order, which would split it.", "The remaining notes are on the crystal's structure and ground state.", "r²SCAN can choose the wrong magnetic order, or give one to a crystal that really has none."], "caution": "The crystal's structure or ground state is in some doubt; see the notes after the results.", "structure": {"cell": {"a": 4.119, "c": 14.016}, "sites": [["La", "4e", 0, 0, 0.3352], ["In", "2a", 0, 0, 0], ["O", "4d", 0, 0.5, 0.25]], "relaxed_in": "r²SCAN", "starting_structure": "a calculated one from the Alexandria database"}, "values": {"sites": {"La": {"Vzz_1e21_V_per_m2": 4.9, "asymmetry": 0.0, "isotope": "139La", "quadrupole_coupling_size_MHz": 24.4, "highest_NQR_line_MHz": 5.23}, "In": {"Vzz_1e21_V_per_m2": -0.45, "asymmetry": 0.22, "Vzz_axis": "along c", "isotope": "115In", "quadrupole_coupling_size_MHz": 8.46, "highest_NQR_line_MHz": 1.4}, "O": {"Vzz_1e21_V_per_m2": 0.48, "asymmetry": 0.19, "isotope": "17O", "quadrupole_coupling_size_MHz": 0.299, "highest_NQR_line_MHz": 0.089}}}, "ground_state": {"method": "r²SCAN", "program": "dft", "energy_above_hull_meV_per_atom": 20, "magnetic_order": "antiferromagnetic"}, "notes_on_the_results": {"notes": ["By Löwdin's projections, In's p orbital along the axis of Vzz holds 0.70 electrons, and the two across it 0.75 each on average. These counts move charge from anions to cations, so they compare only between sites with like neighbours, and to about 0.03 electron. In our tests an imbalance of under 0.2 electron followed the gradient poorly.", "The remaining notes are on the crystal's structure and ground state.", "In r²SCAN, a gap as narrow as this crystal's is often half the real one, or less."]}, "run_times": {"this_property": ["r²SCAN single point with electric field gradients (10 atoms, 160 k-points, spin-polarised): 62 s on 4 vCPUs (AMD EPYC).", "r²SCAN single point (10 atoms, 160 k-points, spin-polarised): 79 s on 4 vCPUs (AMD EPYC).", "Together these used 9.4 vCPU-minutes."]}}